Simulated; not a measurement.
{"fragment": "Si2H6", "formula": "Si2H6", "covered_by": "acac*, 2 in the cell, or 1.3 a nm²", "abbreviations": {"acac": "acetylacetonate, C5H7O2"}, "face": "Rh(111)", "about": "Part of a network of reactions for the thermal atomic layer deposition of Rh on itself. The slab was cut from the crystal at rev-vdW-DF2's lattice (a = 3.811 Å), and is 6.6 Å thick, with its lowest 50% of atoms held. In rev-vdW-DF2's tests of this slab with Cl, CO and an adatom, a finer k-mesh than the energies' moved an energy of adsorption by up to 0.01 eV (0.6%), a wider cell (where the site was the same) by 0.04 eV (2.1%), and more held layers by 0.06 eV (3.0%), where the percentages are of those energies' mean size. The clean slab has no moment in rev-vdW-DF2, but r²SCAN+rVV10 has a magnetic state that is 3 meV an atom lower, which isn't used.", "method": "Plane-wave PAW DFT in our DFT code. rev-vdW-DF2 made the structures and vibrations, from starts that learned potentials proposed, and r²SCAN+rVV10, optB88-vdW and RPBE are single points on those structures. optB88-vdW is close kin to rev-vdW-DF2, so their agreement shows little. RPBE has no dispersion, so it binds large fragments too weakly, to the slab and to each other. A star marks what is adsorbed. Energies are electronic, with no zero-point energy unless they say so. PET-MAD ran with D3 dispersion. The slab is Rh100, with its lowest 50 atoms held, in a cell of 1.57 nm² by 27.5 Å, with a dipole correction. Its k-mesh is 2×2 shifted for structures and 3×3 for energies, which are extrapolated from a Gaussian smearing of 0.2 eV. Each energy had a search for lower electronic states. rev-vdW-DF2's also tested for a magnet, and the other methods have spin only where it found one. In a bond or a structure the slab's atoms are marked (s) and the layer's (l), and z is from the slab's highest atom under the layer alone. Atoms count as bonded within 1.22 times the sum of their covalent radii plus 0.1 Å, and hollows of different stacking aren't told apart. Wavenumbers are with the slab held still, so by the reduced mass the stretch of a bond to one of its atoms is too low, by up to about half where that atom is much the lighter. The layer is held still too, so the stretch of a heavy atom's bond to one of its light atoms can be several times too low. The layer's copies are spectators, and whatever the equation names is added to them. Every structure has that same count, which stay whole on the slab but are arranged anew, and its energy is taken against the layer alone, as its own search arranged it, which needn't be the lowest way. What is added can squeeze the spectators into the rest of a small cell, which can cost more than on a wide face at this coverage. Only a metal atom that is added, bare or in a complex, may bond to spectators, and not if one of its ligands is their like. Any other bond to one counts as another species, and so as another step. Whether such a layer would form, or last at a process's temperature, isn't tested here.", "the_layer_alone_in_rev-vdW-DF2": {"copies_by_their_bonds": {"C to 1 Rh (×3); O to 1 Rh; O to 2 Rh": 2}}, "known_errors": ["Against 9 binding energies of H, O and small molecules on Ru, Rh and Ir, derived from measurements, the mean absolute error was 0.33 eV (29% of the mean size) in rev-vdW-DF2, 0.49 (43%) in r²SCAN+rVV10, 0.33 (29%) in optB88-vdW and 0.29 (25%) in RPBE. In rev-vdW-DF2, all of them were too strong. RPBE's error is mostly that of NH₃ and two alkanes, which it binds too weakly or not at all. In rev-vdW-DF2, 7 differences between them of over 0.2 eV (0.61 on average) were 25% off, and 100% had the right sign. So rev-vdW-DF2 missed our pass mark (0.2 eV and 25%, with differences under 50% off and 85% right in sign). Trends between faces are barely tested. No measured case had a halogen, a precursor or a large ligand, or was on Mo or a compound.", "That check is of clean faces. Among spectators only two values were checked, water's binding among O on Ru and CO's barrier to burning among O on Rh (with 0.44 of a layer, against the measured 0.5), and the mean absolute error was 0.18 eV (20% of the mean size) in rev-vdW-DF2, 0.33 (37%) in r²SCAN+rVV10, 0.18 (21%) in optB88-vdW and 0.27 (30%) in RPBE. These are too few for a pass.", "A lower arrangement may exist. A fragment that is no step's reactant has seldom had such a start.", "Of 161 random states and tops on covered faces, a search twice as long from another seed found one lower by over 0.1 eV for 29 (18%), by 1.12 eV at most, and only a higher one for 25. It found one for 1 of the 2 that had none.", "In 14 random cases with no spin in the narrower cells, VASP's r²SCAN+rVV10 gave the saddles' heights over their two ends within 0.008 eV of this program's on average (1.0% of their mean size), and 0.04 eV at worst."], "search": "The learned potential PET-MAD relaxed 56 starts, and then 32 changes to the lowest. The starts brought the free molecule down onto the layer or into a hole in it, so a lower form may lie behind a barrier. Some were set aside, as it broke up (49 starts); it bonded to a spectator (1 start). Another learned potential relaxed the lowest again. DFT relaxed 4 of the proposed structures.", "reaction": "Si2H6(g) → Si2H6*", "its_energy_eV": {"covered": {"rev-vdW-DF2": -0.25, "r²SCAN+rVV10": -0.27, "optB88-vdW": -0.35, "RPBE": 0.17, "range": "0.52 eV, 200% of their mean size (0.10 eV without RPBE)", "signs": "differ, but only by RPBE's"}}, "in_rev-vdW-DF2": {"bonded": "it lies clear of the slab", "bonds_to_the_slab_Å": "none, and the nearest contact is 4.49 Å", "own_bonds_Å": {"Si1–H2": 1.49, "Si1–H3": 1.49, "Si1–H4": 1.49, "Si1–Si5": 2.35, "Si5–H6": 1.49, "Si5–H7": 1.5, "Si5–H8": 1.5}, "bader_charge_e": 0.01, "bader_charges_e": {"Si1": 1.97, "H2": -0.65, "H3": -0.63, "H4": -0.65, "Si5": 1.91, "H6": -0.65, "H7": -0.65, "H8": -0.64}, "work_function_eV": {"the_layer_alone": 4.63, "with_it": 4.67}, "wavenumbers_cm-1": "34 41 49 64 76 116 174 365 372 416 611 614 816 889 911 914 927 927 2142 2149 2150 2155 2160 2169", "to_the_nearest_spectators_Å": ["Si1–H(l) 3.26", "Si1–C(l) 3.75"], "structure_Å": "Si1 0.00 0.00 5.57; H2 -0.35 1.39 5.98; H3 0.59 0.03 4.20; H4 1.02 -0.53 6.53; Si5 -1.91 -1.36 5.64; H6 -2.50 -1.35 7.01; H7 -1.56 -2.77 5.30; H8 -2.95 -0.89 4.67; H(l) 0.65 -2.64 3.77; C(l) -1.80 1.69 2.76"}, "notes": ["On the clean face it relaxed to 2 SiH* + 4 H*.", "Some of the clean face's values are from a cell of another width."], "doubts": ["Some of these results are doubtful; see the notes after them."], "notes_on_the_results": {"doubts": ["In rev-vdW-DF2 3 of 4 starts of Si2H6* didn't stay as they were. The lowest of those became SiH3Si* + 3 H*, 3.30 eV below the given state, which may be short-lived.", "On PET-MAD 50 of 56 starts of Si2H6* broke up, so it may split where it reaches the slab, as most of those starts put it in a ready hole in the layer. Its state is only the lowest that stayed whole."]}, "run_times": ["a search for a fragment's layers with the learned potential PET-MAD (226 atoms): 5,466 s on 16 vCPUs (AMD EPYC).", "anneals by molecular dynamics, and relaxations with a learned potential, and not DFT (128 atoms): 128 s on one shared H100.", "relaxations with a learned potential, and not DFT, 2 runs (128 to 136 atoms): 2 s each on one shared H100.", "rev-vdW-DF2 relaxation of a slab in our DFT code, 8 runs (128 to 136 atoms): 183 to 1,200 s each on 16 vCPUs (AMD EPYC, Intel Xeon).", "rev-vdW-DF2 single point on a slab in our DFT code, with a search for lower electronic states, 3 runs (128 to 136 atoms): 67 to 1,039 s each on 16 vCPUs (AMD EPYC).", "a search for a fragment's poses with the learned potential PET-MAD (108 atoms): 312 s on 16 vCPUs (AMD EPYC).", "a search for a fragment's poses among spectators with the learned potential PET-MAD (136 atoms): 977 s on 16 vCPUs (AMD EPYC).", "r²SCAN+rVV10 single point on a slab in our DFT code, with a search for lower electronic states, 2 runs (128 to 136 atoms): 429 to 1,090 s each on 16 vCPUs (AMD EPYC, Intel Xeon).", "optB88-vdW single point on a slab in our DFT code, with a search for lower electronic states, 2 runs (128 to 136 atoms): 121 to 209 s each on 16 vCPUs (AMD EPYC, Intel Xeon).", "RPBE single point on a slab in our DFT code, with a search for lower electronic states, 2 runs (128 to 136 atoms): 111 to 124 s each on 16 vCPUs (AMD EPYC).", "rev-vdW-DF2 force constants of an adsorbate by finite differences in our DFT code, 2 runs (136 atoms): 1,067 to 1,103 s each on 16 vCPUs (AMD EPYC, Intel Xeon)."]}